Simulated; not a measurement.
{"formula": "CaTe3O8", "space_group": "C2/c", "property": "relaxed structure and formation energy", "method": {"name": "r²SCAN", "program": "our DFT code", "known_error": "On oxides and halides in our tests, it missed measured formation enthalpies by 0.07 eV per atom and volumes by 1% on average. Its competing phases and elements may have used any of our builds. Put on one zero, their energies agreed within 0.13 meV per atom in nine of ten, but about one magnetic run in fifty ended in another state."}, "notes": ["A learned potential took the relaxation's first steps, and DFT finished it. No distortion of lower symmetry was looked for, except any that an order of spins or orbitals brings, so the crystal may be unstable against one.", "The values with spin–orbit coupling rest on a further run, with no atom moved. All the others leave it out. In our tests on six compounds, our DFT code and VASP differed by 0.01 eV per atom on average in the coupling's effect on the formation energy.", "The hull is built from a list of measured and predicted phases of these elements, in the same method. Most of those were relaxed by a learned potential and then loosely by DFT, which in a few left the potential's cell as it was.", "A label such as Te1 counts that element's sites, in the structure's order.", "The formation energy is relative to fcc Ca, trigonal Te and O₂ molecules.", "The gap in r²SCAN is typically 20 to 30% too narrow, by our tests."], "structure": {"cell": {"a": 12.58, "b": 5.693, "c": 10.031, "beta": 115.74}, "sites": [["Ca", "4e", 0, 0.4382, 0.25], ["Te", "4a", 0, 0, 0], ["Te", "8f", 0.2161, 0.0881, 0.858], ["O", "8f", 0.0804, 0.2181, 0.6619], ["O", "8f", 0.0989, 0.2415, 0.118], ["O", "8f", 0.1047, 0.0917, 0.4078], ["O", "8f", 0.1842, 0.3954, 0.9104]], "relaxed_in": "r²SCAN", "before_relaxation": {"source": "a measured one from the Crystallography Open Database", "space_group": "C2/c", "cell": {"a": 12.576, "b": 5.662, "c": 9.994, "beta": 115.56}, "sites": [["Ca", "4e", 0, 0.4404, 0.25], ["Te", "4a", 0, 0, 0], ["Te", "8f", 0.2156, 0.0875, 0.8582], ["O", "8f", 0.0804, 0.2183, 0.6616], ["O", "8f", 0.098, 0.2441, 0.1171], ["O", "8f", 0.1043, 0.0928, 0.4068], ["O", "8f", 0.1839, 0.3958, 0.9098]]}}, "values": {"formation_energy_eV_per_atom": -1.538, "energy_above_hull_meV_per_atom": 0, "cohesive_energy_eV_per_atom": 4.17, "band_gap_eV": 2.92, "gap_is_direct": false, "least_direct_gap_eV": 3.0, "density_g_per_cm3": 5.65, "volume_Å3_per_atom": 13.48, "magnetic_order": "none", "formation_energy_with_spin_orbit_eV_per_atom": -1.522, "band_gap_with_spin_orbit_eV": 2.88, "least_direct_gap_with_spin_orbit_eV": 2.96, "dimensions_of_bonding": 3, "is_polar": false, "nearest_neighbours_Å": {"Te–O": 1.89, "Ca–O": 2.37}, "neighbours": {"Ca": "8 O at 2.37 to 2.53 Å", "Te1": "6 O (2 at 1.89, 2 at 1.94 and 2 at 1.98 Å) [TeO₆ octahedron, angles 85 to 95°]", "Te2": "5 O (4 at 1.92 to 2.11 and 1 at 2.43 Å)", "O1 and O3": "2 Te at 1.94 to 2.10 Å (118 to 132° apart) and 1 Ca at 2.51 to 2.53 Å", "O2": "2 Te at 1.89 and 2.43 Å and 1 Ca at 2.45 Å", "O4": "2 Te at 1.92 and 2.11 Å (104° apart) and 1 Ca at 2.37 Å"}, "lowest_mixture_of_other_formulas": [{"formula": "TeO2", "space_group": "P4_32_12", "share_of_atoms": 0.5, "formation_energy_eV_per_atom": -1.056, "structure_is_from": "the Materials Project"}, {"formula": "CaTeO4", "space_group": "Pbcn", "share_of_atoms": 0.5, "formation_energy_eV_per_atom": -1.963, "structure_is_from": "the Materials Project"}], "energy_above_that_mixture_meV_per_atom": -29}, "measured": ["Measured at an unlisted temperature: a = 12.576 Å, b = 5.662 Å, c = 9.994 Å and β = 115.56° (Effenberger et al., American Mineralogist 63, 847, 1978; COD 9000671). The relaxed volume is 0.8% larger. In the measured cell, the relaxed fractional coordinates put every atom within 0.02 Å of its measured place.", "Measured: density 5.699 g/cm³ (carlfriesite, calculated from cell, X-ray).", "Measured: volume 13.37 Å³/atom (diffraction)."], "notes_on_the_results": {"notes": ["Through its 8 O, Ca shares edges with 4 Te, and corners with 8 Te. Through its 6 O, Te1 shares edges with 2 Ca, and corners with 2 Ca and 6 Te (Te–O–Te 118 to 134°). Through its 5 O, Te2 shares edges with 1 Ca and 1 Te, and corners with 3 Ca and 3 Te (Te–O–Te 118 to 134°).", "An estimate puts this formula's other structure higher. It rests on a stored DFT result in our DFT code's r²SCAN+rVV10, shifted by a fit to the scale of our DFT code's r²SCAN. Only the shift depends on a structure that a learned potential relaxed. The nearest is in space group P4_2/m, and is estimated to lie about 15 meV per atom higher.", "The relaxed crystal is itself among the listed phases, one from the Materials Project, and the Materials Project or the COD lists a sample in its space group.", "No moments survive from a start with parallel spins.", "The band gap is indirect, from a point near k = (0.82, 0.26, −0.66) to the zone-boundary point k = (1, 0, 0). The least direct gap lies at the zone-boundary point k = (1, 0, 0). Here k is in the reciprocal axes of the conventional cell."]}, "run_times": {"relaxation_and_ground_state": ["Our DFT code, r²SCAN single point, 3 runs (24 atoms): from 7 s (24 k-points) to 46 s (120 k-points) on 4 vCPUs, summing to 66 s.", "Our DFT code, r²SCAN relaxation (24 atoms, 30 k-points, 8 steps): 29 s on 4 vCPUs (Intel Xeon).", "Our DFT code, r²SCAN single point with band energies, 4 runs (24 atoms, 30 k-points): from 17 s (bands at 15 k-points) to 39 s (bands at 78 k-points) on 4 vCPUs, summing to 1.7 min.", "Our DFT code, r²SCAN+SOC single point with band energies (24 atoms, 24 k-points, bands at 11 k-points): 3 s on one H100 GPU.", "Together these used 13 vCPU-minutes and 3 s of an H100."]}}